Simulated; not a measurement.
{"formula": "HfO2", "space_group": "Pca2_1", "property": "point defect", "of": {"defect": "interstitial K"}, "method": {"name": "DD-RSH-CAM supercell at one k-point, with the atoms relaxed from where r²SCAN left them after a search in PBEsol, and corrected for its size, with r²SCAN's changes of energy in a larger supercell of 192 atoms", "program": "VASP 6.6.1, with our DFT code for the band gap and the permittivities, and pydefect 0.10.1 for the correction", "known_error": "This sort of defect wasn't checked systematically, but donors' levels deeper than 0.1 eV were 0.4 eV from measured ones on average, and anion vacancies' 0.2 eV; those tests had no larger supercell and no relaxation in the hybrid. This method failed a later check on impurities of many sorts, though it would have passed without the cases in Ge. It missed 6 of 24 measured levels, and we allowed at most a fifth. With each missed one put at a band edge, it was off by 19% of the gap on average, and a guess of mid-gap by 28%. That leaves out 82 more, which it hadn't settled or hadn't been run for. Of the 17 in hosts other than Ge it missed 3, and was off by 14%, against that guess's 25%."}, "notes": ["Charges from +1 to −3 were calculated, in a supercell of 96 atoms whose images lie 10.5 Å apart. There, at one mean-value k-point, away from Γ, VASP relaxed 30 defect structures with PBEsol, and then, with r²SCAN, the best at each charge that the defect held. A relaxation stops, often at its first step in the second functional, once it is predicted to gain under 4 meV more in the first or 8 meV in the second, and that gain is counted. One that runs out of steps may have up to 50 meV left. The size correction (after Kumagai and Oba) uses a static permittivity of 19 to 24 by axis.", "VASP then relaxed the perfect cell and six of the defect's structures in DD-RSH-CAM, on the same lattice. The perfect cell's atoms moved by up to 0.05 Å, which gained 0.15 eV, and the defect's structures were given the same moves beforehand. The valence-band top is the perfect cell's highest level, moved by r²SCAN's step from its k-point to the true top. The gap of 7.19 eV is DD-RSH-CAM's by our DFT code on r²SCAN's structure, plus the 0.07 eV by which relaxing widened it at the cell's k-point. These values leave out spin–orbit coupling, which narrows the ground state's gap by 0.05 eV. DD-RSH-CAM's share of exact exchange falls from 100% at short range to 21% at long range, which is the inverse of the crystal's electronic permittivity, and is half way between at 0.3 Å. Where a band edge is made of d levels whose shell isn't full, DD-RSH-CAM's gap can be far too wide: by 1 to 3 eV in the monoxides from MnO to NiO (Liu et al., 2020, J. Phys.: Condens. Matter 32, 015502). In our tests it is 0.7 eV too wide in TiO₂, whose shell is empty, and in LiCoO₂, whose cobalt has no moment, it is 6.5 eV where HSE06 gives 4.2.", "Only its likeliest places were calculated, so a lower one may have been missed. Only the nearest neighbours are listed, so longer bonds may be left out.", "The remaining notes are on the crystal's structure and ground state.", "The gap in r²SCAN is typically 20 to 30% too narrow, by our tests."], "caution": "Some of these results are doubtful; see the notes after them.", "structure": {"cell": {"a": 5.247, "b": 5.031, "c": 5.06}, "sites": [["Hf", "4a", 0.0325, 0.233, 0], ["O", "4a", 0.133, 0.43, 0.3602], ["O", "4a", 0.2321, 0.9611, 0.7499]], "relaxed_in": "r²SCAN", "starting_structure": "a calculated one from the Materials Project"}, "values": {"host_band_gap_eV": 7.19, "stable_charges": [1, 0], "further_charges_may_be_stable": true, "transition_levels": [{"charges": "+1/0", "above_valence_band_eV": 5.5, "below_conduction_band_eV": 1.69}], "capture_of_a_carrier": {"charge_before": 0, "captures": "hole", "zero_phonon_line_eV": 5.5, "relaxation_energy_eV": 1.38, "mean_phonon_energy_meV": 58, "huang_rhys_factor": 23.8, "classical_barrier_to_nonradiative_capture_eV": 3.06, "emission_peak_if_radiative_eV": 4.11, "emission_width_at_300_K_eV": 0.74}}, "ground_state": {"method": "r²SCAN", "program": "our DFT code", "energy_above_hull_meV_per_atom": 20, "magnetic_order": "none"}, "notes_on_the_results": {"notes": ["The study in r²SCAN has these doubts. A charge more negative than 0 would be unusual for this defect, and isn't counted. By this method an electron also traps itself in the perfect crystal, by 0.36 eV, so no more than the rest of its depth binds it to the defect. Whether a charge more negative than 0 is stable isn't known, since that turns on an energy that this method can't give. The hybrid started only from its structures, so a level beside a charge of −3 isn't settled here either.", "With r²SCAN, VASP also relaxed the states that are stable or nearly so in a larger supercell, of 192 atoms whose images lie 14.3 Å apart, and corrected them likewise. That changed their energies by +0.01 eV at +1, −0.04 eV at 0, +0.41 eV at −1, −0.03 eV at −2 and −0.04 eV at −3. DD-RSH-CAM wasn't run in that cell, and its energies at those charges are given the same changes.", "As the Fermi level rises through the gap, the defect's charge seems to go from +1 to 0, then −3. (+1/0) lies 5.50 eV above the valence-band top and 1.69 eV below the conduction-band bottom. (0/−3) isn't settled, and came out 5.89 eV above the valence-band top and 1.30 eV below the conduction-band bottom. It takes more than one electron at once (negative U), and there the charge −1 lies 0.37 eV higher and −2 lies 0.07 eV higher.", "Counting from the valence-band top, the study from r²SCAN's energies, in HSE06's gap of 6.1 eV, has (+1/0) at 4.61 eV; (0/−3) unsettled at 5.20 eV. That puts (+1/0) 1.48 eV below HSE06's conduction-band bottom. That study's energy at a charge of 0 isn't plain r²SCAN's, whose self-interaction tends to spread a carrier. The trapped electron's energy is taken from its orbital, as calculated in the same structure without that carrier. Not all of that study's levels are settled.", "At a charge of +1, it has 8 O at 2.34 to 2.73 Å and 3 Hf at 2.52 to 2.71 Å, and one O atom has moved 1.1 Å away from it. At a charge of 0, with one unpaired electron and 79% of the atoms' spin on two Hf, it has 8 O at 2.34 to 2.73 Å and 3 Hf at 2.53 to 2.72 Å, and one O atom has moved 1.2 Å away from it. At a charge of −3, it has 7 O at 2.26 to 2.62 Å and 2 Hf at 2.60 to 2.73 Å, and 2 O atoms have moved 0.8 to 1.1 Å away from it.", "At a charge of −1 it can rearrange, but the best such structure that was found misses being stable by 0.37 eV where it comes nearest: it has 8 O at 2.36 to 2.74 Å and 3 Hf at 2.54 to 2.72 Å, and one O atom has moved 1.2 Å away from it.", "The defect's own relaxation in DD-RSH-CAM gained 0.09 eV at +1, 0.11 eV at 0, 0.15 eV at −1, 0.15 eV at −2 and 0.17 eV at −3. With self-interaction taken out, the study in r²SCAN traps an electron 1.48 eV from the conduction-band bottom, at a charge of 0. Methods can differ by half an eV or more on such a carrier, even on one structure.", "At a charge of 0 the defect can capture a hole from the valence-band top, which frees 5.50 eV. The atoms then move, by 3.7 amu^½ Å in mass-weighted distance, and give 1.38 eV to phonons, so the emission peaks at 4.11 eV. Of that relaxation, 0.27 eV is the correction for the cell's size, mostly for the ions' polarisation beyond it. The motion and its forces are only those within the cell. By the forces that set off that motion, the phonons' mean energy is 58 meV, and so the Huang–Rhys factor is 24. That makes the band 0.67 eV wide at half its height in the cold, and 0.74 eV at 300 K. The two states' parabolas cross 3.1 eV up, which is the classical barrier to capture without light. Any error in DD-RSH-CAM's gap passes into these energies. Stiff modes rule the phonons' mean energy, so the Huang–Rhys factor is a lower bound. This hybrid's light wasn't checked against measurement.", "At a charge of −3 the defect has more electrons than its kind usually holds. The extra electrons may be trapped on the host's atoms beside it, and no run shows whether they would be lower if trapped far away.", "The functionals r²SCAN, HSE06 and DD-RSH-CAM agree that this defect can turn positive (a donor level), and that it is stable at a charge of +1 and 0. A level counts here however deep it is, and needn't dope the crystal. Further charges may be stable in each. The one level that can be compared is (+1/0): r²SCAN, HSE06 and DD-RSH-CAM put it 76%, 78% and 76% of the way up their gaps, and differ by 2% of the gap. These results aren't independent: each hybrid starts from r²SCAN's structures and spins and tries no other charge, and r²SCAN takes HSE06's band edges.", "Across a series of dopants between the atoms in this crystal, r²SCAN and HSE06 mostly agree on the trend of the levels that both give as values. Among 16 dopants, 75 pairs of those levels have the same charges and lie at least 5% of the gap apart in some functional, and both put 74 of these pairs in the same order. That leaves out any level that one of them doesn't settle, on which they may agree less. On whether a dopant can turn positive, negative, both or neither anywhere in the gap, they agree for 17 of the 17 whose stable charges both give. DD-RSH-CAM has too few of those levels to be compared.", "The remaining notes are on the crystal's structure and ground state.", "The crystal lies 20 meV per atom above another structure of this formula, a measured one (COD 1528988) in space group P2_1/c."]}, "run_times": {"this_property": ["Our DFT code, r²SCAN DFPT permittivity and Born charges with their ground state (12 atoms, 96 k-points, further k-points of its own for the field's response): 10 s on 16 vCPUs (AMD EPYC).", "Our DFT code, RPA@r²SCAN dielectric matrix at one q-point with its ground state (12 atoms, 4 k-points, 1,199 empty bands, 150 eV screening cutoff): 20 s on 16 vCPUs (AMD EPYC).", "Our DFT code, DD-RSH-CAM single point (12 atoms, 36 k-points): 30 s on 16 vCPUs (AMD EPYC).", "Our DFT code, DD-RSH-CAM's screened stand-in single point with band energies (12 atoms, 36 k-points, bands at 10 k-points): 87 s on 16 vCPUs (AMD EPYC).", "Our DFT code, r²SCAN single point (12 atoms, 96 k-points): 13 s on 4 vCPUs (AMD EPYC).", "Our DFT code, HSE06 single point with band energies (12 atoms, 36 k-points, bands at 10 k-points): 60 s on 16 vCPUs (AMD EPYC).", "Our DFT code, r²SCAN single point with band energies (12 atoms, 128 k-points, bands at 4 k-points): 17 s on 4 vCPUs (AMD EPYC).", "Our DFT code, r²SCAN DFPT Γ-point phonons, permittivity and Born charges with their ground state (12 atoms, 96 k-points, further k-points of its own for the field's response): 32 s on 16 vCPUs (AMD EPYC).", "pydefect, finite-size charge corrections, 51 runs: 2 to 4 s each on 4 vCPUs, summing to 2.3 min.", "Its runs, timed or not, include those on the perfect crystal, and the semilocal search for the defect's structures."]}}